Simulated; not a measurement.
{"formula": "SrNiN", "space_group": "Pnma", "property": "vacancy", "of": {"defect": "N vacancy", "site": ["N", "4c", 0.2401, 0.25, 0.3086], "charge": 0}, "method": {"name": "r²SCAN supercell, relaxed in a fixed cell", "program": "dft", "known_error": "In 25 pure metals the vacancy's energy was 0.3 eV from the measured one on average and up to 1.1 eV off; no alloy or metallic compound was checked, and of magnetic compounds only two oxides, whose O vacancies were 0.3 and 0.9 eV too high."}, "notes": ["It is in a ferrimagnetic supercell of 72 atoms that repeats every 10.4 Å.", "In the compound the chemical potential of N is at most its element's, and wherever it is lower, the vacancy costs less by as much.", "An element's sites are numbered in the order in which the structure lists them.", "The remaining notes are on the crystal's structure and ground state.", "r²SCAN can give a metal moments that are too large, or that the real one lacks, and can choose the wrong order."], "caution": "The crystal's structure or ground state is in some doubt; see the notes after the results.", "values": {"formation_energy_with_its_atom_put_in_its_element_eV": 2.57, "the_same_with_no_atom_moved_eV": 2.77, "element_as": "N₂ molecules", "change_of_net_moment_muB": -0.4}, "structure": {"cell": {"a": 9.071, "b": 13.212, "c": 5.215}, "sites": [["Sr", "4c", 0.0082, 0.25, 0.0059], ["Sr", "8d", 0.1676, 0.5867, 0.5227], ["Ni", "4a", 0, 0, 0], ["Ni", "8d", 0.1602, 0.1606, 0.5356], ["N", "4c", 0.2401, 0.25, 0.3086], ["N", "8d", 0.0801, 0.0776, 0.7647]], "relaxed_in": "r²SCAN", "starting_structure": "a calculated one from the Materials Project"}, "ground_state": {"method": "r²SCAN", "program": "dft", "energy_above_hull_meV_per_atom": 0, "magnetic_order": "ferrimagnetic", "kind_of_order_is_decided_in_this_method": false}, "notes_on_the_results": {"notes": ["Of the sites that DFT relaxed, the cheapest is N1.", "Relaxing moves the nearest atoms: 2 Ni by 0.01 Å inwards.", "A learned potential (PET-OMat) gave DFT its first guesses, and found no other low minimum by pushing the atoms around this vacancy. Also relaxed: another N1, 0.02 eV higher (its largest move is Sr's 0.13 Å); N2, 0.50 eV higher (its largest move is N's 0.17 Å); another N2, 0.52 eV higher (its largest move is Ni's 0.19 Å). Part of that comparison is only on the relaxation's coarser k-points.", "The remaining notes are on the crystal's structure and ground state.", "The magnetic order is undecided, since the lowest states are too close to rank with confidence.", "In its magnetic order, a distortion shifts atoms by up to 0.02 Å, which is averaged out in the structure that is given.", "The ground state's bands, in r²SCAN, touch or overlap only slightly, and that functional can close a real gap."]}, "run_times": {"this_property": ["The learned potential PET-OMat, relaxations of a supercell with a vacancy (71 atoms, 4 defect positions): 1.8 min on 16 vCPUs (AMD EPYC).", "r²SCAN relaxation in a fixed cell, 5 runs (18 k-points, spin-polarised): from 2.8 min to 5.4 min (both of those: 71 atoms, 5 steps) on 16 vCPUs (AMD EPYC), summing to 20 min.", "r²SCAN single point, 8 runs (spin-polarised): from 28 s (36 atoms, 36 k-points) to 12 min (71 atoms, 144 k-points) on 16 vCPUs (AMD EPYC), summing to 36 min.", "Together these used 16 vCPU-hours.", "Its runs, timed or not, include those on the perfect crystal, but not any shared ones behind its element's energy."]}}